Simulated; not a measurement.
{"formula": "ScNi2Zn", "space_group": "I4/mmm", "property": "relaxed structure and formation energy", "method": {"name": "r²SCAN", "program": "dft", "known_error": "On alloys and other crystals with few anions or none in our tests, it missed measured formation enthalpies by 0.05 eV per atom and volumes by 1.5% on average. Its competing phases and elements may have used any of our builds. Put on one zero, their energies agreed within 0.13 meV per atom in nine of ten, but about one magnetic run in fifty ended in another state."}, "notes": ["The hull is built from a list of measured and predicted phases of these elements, in the same method. Most of those were relaxed by a learned potential and then loosely by DFT, which in a few left the potential's cell as it was.", "In our tests the cohesive energies of 22 transition metals missed by 0.4 eV per atom on average, and a compound carries its elements' errors in proportion.", "The states at the Fermi level are averaged over about 0.1 eV.", "The formation energy is relative to hcp Sc (ferromagnetic in r²SCAN, unlike the real metal; the moments lower that metal by about 40 meV per Sc atom), ferromagnetic fcc Ni and hcp Zn.", "Our list of phases has no other structure of this formula, so none was compared."], "structure": {"cell": {"a": 4.216, "c": 6.014}, "sites": [["Sc", "2a", 0, 0, 0], ["Ni", "4d", 0, 0.5, 0.25], ["Zn", "2b", 0, 0, 0.5]], "relaxed_in": "r²SCAN", "before_relaxation": {"source": "a calculated one from the Alexandria database", "space_group": "Pmmn", "origin_choice": 2, "cell": {"a": 4.384, "b": 5.548, "c": 4.559}, "sites": [["Sc", "2a", 0.25, 0.25, 0.1886], ["Ni", "4e", 0.25, 0.0042, 0.6871], ["Zn", "2b", 0.25, 0.75, 0.2233]]}}, "values": {"formation_energy_eV_per_atom": -0.396, "energy_above_hull_meV_per_atom": 49, "cohesive_energy_eV_per_atom": 4.1, "band_gap_eV": 0.0, "states_at_fermi_level_per_eV_per_atom": 0.69, "unenhanced_sommerfeld_coefficient_mJ_per_K2_per_mol_of_atoms": 1.62, "density_g_per_cm3": 7.07, "volume_Å3_per_atom": 13.36, "magnetic_order": "none", "kind_of_order_is_decided_in_this_method": false, "list_of_orders": [{"order": "parallel spins (0.2 μB on Ni)", "energy_meV_per_magnetic_atom": -2.9}, {"order": "no moments", "energy_meV_per_magnetic_atom": 0}], "dimensions_of_bonding": 3, "is_polar": false, "nearest_neighbours_Å": {"Ni–Zn": 2.59, "Sc–Ni": 2.59}, "neighbours": {"Sc": "8 Ni at 2.59 Å and 6 Zn (4 at 2.98 and 2 at 3.01 Å)", "Ni": "4 Sc at 2.59 Å, 4 Zn at 2.59 Å and 6 Ni (4 at 2.98 and 2 at 3.01 Å)", "Zn": "8 Ni at 2.59 Å and 6 Sc (4 at 2.98 and 2 at 3.01 Å)"}, "lowest_mixture_of_other_formulas": [{"formula": "Sc3Ni6Zn2", "space_group": "Im-3m", "share_of_atoms": 0.786, "formation_energy_eV_per_atom": -0.463, "structure_is_from": "Alexandria"}, {"formula": "ScNi2Zn3", "space_group": "Imm2", "share_of_atoms": 0.214, "formation_energy_eV_per_atom": -0.379, "structure_is_from": "our own calculations"}], "energy_above_that_mixture_meV_per_atom": 49}, "notes_on_the_results": {"notes": ["DFT reaches this structure both by itself and after a learned potential has taken the relaxation's first steps. No distortion of lower symmetry was looked for, except any that an order of spins or orbitals brings, so the crystal may be unstable against one.", "The crystal's structure is within 0.1 Å of space group Fm-3m.", "The crystal's relaxation began in space group Pmmn with 8 atoms in the primitive cell, and ended within 0.03 Å of the higher symmetry of space group I4/mmm.", "No state is clearly lower than this one, of those found from 16 collinear starts. The list's distances and energies, per Ni, are from rougher runs with fewer k-points, on the structure relaxed from parallel spins. With the two compared states relaxed and with the full k-points, this state lies 0.2 meV per Ni above parallel spins. That is so slight that the simpler state is shown by convention."]}, "run_times": {"relaxation_and_ground_state": ["The learned potential PET-OMat, first guess at the structure, which DFT may not use (8 atoms): 8 s on 4 vCPUs (AMD EPYC).", "r²SCAN single point, 12 runs: from 11 s (8 atoms, 288 k-points, light settings) to 36 s (8 atoms, 294 k-points, spin-polarised, light settings) on 4 vCPUs (Intel Xeon), summing to 4.9 min.", "r²SCAN single point, 10 runs (16 atoms, spin-polarised): from 15 s to 59 s (both of those: 144 k-points, light settings) on 16 vCPUs (Intel Xeon), summing to 5.8 min.", "r²SCAN relaxation, 5 runs: from 11 s (8 atoms, 350 k-points, 7 steps) to 41 s (16 atoms, 225 k-points, spin-polarised, 4 steps) on 16 vCPUs, summing to 1.9 min.", "r²SCAN relaxation, 2 runs (8 atoms): 21 s (150 k-points, 7 steps) and 36 s (144 k-points, 12 steps) on 4 vCPUs (Intel Xeon).", "r²SCAN single point with band energies (4 atoms, 800 k-points, bands at 349 k-points): 15 s on 4 vCPUs (Intel Xeon).", "Together these used 2.5 vCPU-hours."]}}